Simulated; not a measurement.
{"formula": "ScNiBi", "space_group": "F-43m", "property": "band gap", "method": {"name": "HSE06, without phonons or spin–orbit coupling, but for the values that name the coupling", "program": "dft", "known_error": "In our tests on eight compounds of Cr, Fe, Co or Ni without moments, HSE06's gap was always wider than the measured one, by 0.5 to 2.3 eV, about as much as it lay above plain r²SCAN's."}, "notes": ["HSE06's band edges were sought on its k-mesh, at points where the ground state's bands lie at or near their edges, and where its own levels pointed to a narrower gap. So a place that symmetry doesn't fix is usually taken from those bands, and is only rough.", "The change that spin–orbit coupling makes to the gap is from HSE06 made self-consistent with it.", "Coordinates of k are in the reciprocal axes of the conventional cell."], "values": {"band_gap_eV": 0.26, "gap_type": "indirect", "valence_top_at": "Γ", "conduction_bottom_at": "X", "least_direct_gap_eV": 1.3, "least_direct_gap_at": "near k = (0.17, 0.06, 0)", "band_gap_with_spin_orbit_eV": 0.19, "least_direct_gap_with_spin_orbit_eV": 0.95}, "structure": {"cell": {"a": 6.21}, "sites": [["Sc", "4a", 0, 0, 0], ["Ni", "4c", 0.25, 0.25, 0.25], ["Bi", "4b", 0.5, 0.5, 0.5]], "relaxed_in": "r²SCAN", "starting_structure": "a calculated one from the Materials Project"}, "ground_state": {"method": "r²SCAN", "program": "dft", "energy_above_hull_meV_per_atom": 0, "band_gap_eV": 0.26, "band_gap_with_spin_orbit_eV": 0.21, "magnetic_order": "none"}, "run_times": {"this_property": ["HSE06 single point with band energies, 2 runs (3 atoms, bands at 1 k-point): 8 s (4×4×4 k-mesh) and 16 s (6×6×6 k-mesh) on 16 vCPUs (AMD EPYC).", "HSE06+SOC single point with band energies (3 atoms, 4×4×4 k-mesh, bands at 1 k-point): 39 s on 16 vCPUs (Intel Xeon).", "Together these used 17 vCPU-minutes."]}}